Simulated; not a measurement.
{"formula": "Ti4Co3Cu", "space_group": "Pmmm", "property": "orbital make-up of the electronic states", "method": {"name": "r²SCAN, with Löwdin's projections of the states", "program": "our DFT code", "known_error": "In our tests on 61 crystals, our DFT code and VASP agreed within 0.05 eV on a centre and 1 point on a share nine times in ten, but another choice of orbitals often changes a share by 10 to 60% of itself, and typically moves a centre by 0.1 eV, or by 0.3 for an early metal's d and 0.7 for a metal's p."}, "notes": ["Our DFT code projects the states on free atoms' orbitals, made orthogonal by Löwdin's method, and our own script averages over energy, so counts and shares are approximate.", "A shell's centre is the mean energy of the middle 80% of its filled states, over all its element's atoms, and its marks are the means around their 10% and 90% points. Its count includes its share of the bonds, so a formally empty shell has one too.", "Energies are from the Fermi level, and states are counted down to −12 eV, or −17 for Ti 3d. A shell may have gaps between its marks, so its centre is a mean and needn't be a level. Weight in a distant band can pull a mark far out, and the centre too.", "Densities of states are of both spins, and are converged to about 5%, except beside narrow peaks and in dips. Those at the Fermi level are averaged over about 0.1 eV, so beside a steep edge they take in its tail.", "The rest of the states lies in shells that aren't named, such as most elements' outer s, or in no orbital, as between the atoms. Most metals' empty p shells aren't projected on, so their neighbours' counts and shares take in part of that weight.", "The remaining notes are on the crystal's structure and ground state.", "r²SCAN puts the magnetic metals Cr, Fe and Co too low in energy beside many of their compounds, so one that has been made can seem unstable, most of all where that element is among its competing phases.", "r²SCAN can give a metal moments that are too large, or that the real one lacks, and can choose the wrong order."], "values": {"filled_shells": {"Ti 3d": {"electrons_per_atom": 3.0, "centre_eV": -2.2, "lower_mark_eV": -4.3, "upper_mark_eV": -0.4}, "Co 3d": {"electrons_per_atom": 7.8, "centre_eV": -2.67, "lower_mark_eV": -4.0, "upper_mark_eV": -1.5}, "Cu 3d": {"electrons_per_atom": 9.6, "centre_eV": -3.66, "lower_mark_eV": -4.3, "upper_mark_eV": -2.5}}, "states_at_the_fermi_level_per_eV_per_atom": 0.55, "mean_states_per_eV_per_atom_in_ranges_from_the_fermi_level": {"−1.5 to 0 eV": 0.68, "−0.3 to 0 eV": 0.61, "0 to 0.3 eV": 0.61, "0 to 1.5 eV": 1.3}, "shares_at_the_fermi_level_percent": {"Ti 3d": 65, "Co 3d": 14, "Cu 3d": 3, "the rest": 18}, "states_at_the_fermi_level_per_eV_per_atom_of_its_element": {"Ti 3d": 0.73, "Co 3d": 0.2, "Cu 3d": 0.13}}, "structure": {"cell": {"a": 3.006, "b": 4.267, "c": 8.497}, "sites": [["Ti", "1a", 0, 0, 0], ["Ti", "1c", 0, 0, 0.5], ["Ti", "2r", 0, 0.5, 0.2459], ["Co", "1f", 0.5, 0.5, 0], ["Co", "2s", 0.5, 0, 0.2494], ["Cu", "1h", 0.5, 0.5, 0.5]], "relaxed_in": "r²SCAN", "starting_structure": "a calculated one from the Alexandria database"}, "ground_state": {"method": "r²SCAN", "program": "our DFT code", "energy_above_hull_meV_per_atom": 32, "magnetic_order": "ferrimagnetic"}, "notes_on_the_results": {"notes": ["Within 1.5 eV of the Fermi level the density of states, per eV and atom and averaged over about 0.1 eV, is highest (2.45) at +1.20 eV. Within 1.5 eV of the Fermi level it is lowest (0.45) at −0.95 eV."]}, "run_times": {"this_property": ["Our DFT code, r²SCAN single point with density of states (8 atoms, 480 k-points, 2,640-point k-mesh for the density of states, spin-polarised): 53 s on 16 vCPUs (AMD EPYC)."]}}